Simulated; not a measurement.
{"formula": "TaCo3", "space_group": "R-3m", "property": "surface energy and work function", "of": {"face": "(0 0 0 1)", "termination": "Ta, with 3 Co at 0.10 Å beneath it as cut"}, "method": {"name": "r²SCAN on a slab", "program": "dft", "known_error": "In our r²SCAN tests on four faces of Fe and Ni, work functions were 0.25 to 1.0 eV too low, and Fe's mean surface energy matched measurement; other magnets' are untested."}, "notes": ["The slab was started in the crystal's magnetic order, and no other was tried at the face.", "The surface stress is rough: in our test on one face of a metal, it went from 0.8 to 1.9 N/m with the mesh and the thickness.", "The moments are sizes, for each element's outermost atoms, however deep those lie. Each is within a sphere whose radius is about 0.4 of its atom's shortest bond, so a change in that bond at the face changes the value by that alone.", "The cut breaks 26.3 Co–Co (2.54 Å) and 26.3 Ta–Co (2.55 Å) bonds per nm², for the two new faces together.", "The slab is bare and stoichiometric. A learned potential (PET-OMat) chose its cut and starting positions, from which r²SCAN relaxed it. A reconstruction may have been missed, and no other thickness was tried.", "The values leave out spin–orbit coupling.", "The remaining notes are on the crystal's structure and ground state.", "r²SCAN puts the magnetic metals Cr, Fe and Co too low in energy beside many of their compounds, so one that has been made can seem unstable, most of all where that element is among its competing phases.", "r²SCAN can give a metal moments that are too large, or that the real one lacks, and can choose the wrong order."], "structure": {"cell": {"a": 5.129, "c": 18.711}, "sites": [["Ta", "3a", 0, 0, 0], ["Ta", "6c", 0, 0, 0.218], ["Co", "9e", 0.5, 0, 0], ["Co", "18h", 0.1753, 0.8247, 0.1102]], "relaxed_in": "r²SCAN", "starting_structure": "a measured one from the Crystallography Open Database", "slab": {"atoms": 24, "thickness_A": 12.5, "surface_cell": {"a": 5.13, "b": 5.13, "gamma": 120.0}}}, "values": {"surface_energy_J_per_m2": 2.58, "work_function_eV": 4.97, "tensile_surface_stress_averaged_over_directions_N_per_m": 2.7, "outer_atoms_move_out_from_slab_middle_A": {"Ta": -0.13}, "moment_within_spheres_of_topmost_atoms_μB": {"Co": 1.43}, "their_moment_within_spheres_in_the_crystal_μB": {"Co": 0.79}}, "ground_state": {"method": "r²SCAN", "program": "dft", "energy_above_hull_meV_per_atom": 21, "magnetic_order": "ferromagnetic"}, "run_times": {"this_property": ["The learned potential PET-OMat, first guess at the structure, which DFT may not use (12 atoms): 12 s on 4 vCPUs (AMD EPYC).", "The learned potential PET-OMat, screening and relaxations of candidate slabs, 3 runs (at most 96 atoms): from 53 s (1 face) to 2.2 min (12 faces) on 16 vCPUs (AMD EPYC), summing to 4.0 min.", "r²SCAN relaxation in a fixed cell, 4 runs (spin-polarised, cell with vacuum): from 25 s (24 atoms, 64 k-points, 4 steps) to 5.5 min (72 atoms, 24 k-points, 6 steps) on 16 vCPUs, summing to 15 min.", "r²SCAN single point, 8 runs (spin-polarised): from 20 s (12 atoms, 11×11×11 k-mesh) to 4.3 min (72 atoms, 55 k-points, cell with vacuum) on 16 vCPUs (AMD EPYC), summing to 17 min.", "Together these used 9.6 vCPU-hours.", "These runs were for 4 cuts of its faces together."]}}